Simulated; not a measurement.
{"material": "amorphous Al₀.₅Si₀.₅N₁.₁₇ on Si", "family": "amorphous insulators on silicon, germanium and other cubic channels", "design": {"channel": "Si", "host": "Al", "guest": "Si", "share": 0.5, "nitrogen": 1}, "what": "one periodic stack of amorphous Al₀.₅Si₀.₅N₁.₁₇ and Si(001), with two interfaces", "formula": "Al37N97Si125", "method": "A stack is periodic, with two abrupt interfaces on Si(001), and has no native oxide, interlayer, hydrogen or fixed charge. The insulator has just enough extra anions to take the electrons of the faces' cut bonds. The insulator was melted and quenched between the faces by the learned potential PET-MAD, with every mass set to 25 u, under restraints that keep the channel whole, its back bonds free of anions, the anions apart and the film unpolarised. Then r²SCAN relaxed it for up to about eight steps at one k-point, with the channel's inner planes held, and lined up the two sides by the potentials at their atoms. The insulator's edges are medians over 5 cells of the glass alone, which PET-MAD quenched and r²SCAN relaxed. They are from PBE0 with 1/ε∞ of exact exchange, in one snapshot of PET-MAD's zero-point and 300 K vibrations. The channel's edges are HSE06's at r²SCAN's lattice, with the valence edge raised as spin–orbit coupling raises r²SCAN's. The code is our DFT code, but for the channel's lattice and spin–orbit shift and the glass's ε∞, which are VASP's.", "check_against_measurements": {"summary": "This method failed its check, against internal photoemission from one group on 12 channels and photoemission from seven groups on silicon. Between channels, a change in the insulator's conduction edge over the channel's valence edge was 0.68 eV off (root mean square), where 0.5 was allowed and predicting no change gives 0.70. A change of insulator was 0.69 eV off for electrons, against 0.64, and 0.87 for holes, against 0.92. Without silica, both were about twice as far off as predicting no change. Against internal photoemission, the conduction edges of insulators other than silica lay 0.5 eV too low on silicon, on average, and 0.5 eV too high on germanium. Barriers for holes were 0.7 eV too high on average, and Al₂O₃'s and HfO₂'s on silicon 0.9 to 2.3 eV too high. Nine of the alloy channels weren't compared, SiGe among them. The channel's gap, which the barrier for electrons subtracts, is unchecked, as are the density, the permittivity and the bonds.", "properties": {}}, "caveats": ["The potential feels no long-range field, and it sets where the ions near the interface end up, and so the interface's dipole. Melting eight pairs again in r²SCAN moved their mean barriers by up to 0.7 eV, and the standard errors leave that out.", "A stack has a gap if r²SCAN gives it over 0.3 eV at its one k-point. The others are averaged in, and the mean is unsound if they are the majority.", "By our own rule, a cell is partly crystallised if its cations' strongest Bragg peak is over half a perfect crystal's. Glassy ones have 0.15 to 0.4 of it, and some lie between.", "The hybrid's gaps of these glasses can miss those of real films by about 2 eV either way. Silica's is 9.9 eV against a measured 8.9 (Afanas'ev and Stesmans, 2000)."], "against_photoemission": "This very pair wasn't compared. In the check's AlN on Si, the insulator's conduction edge over the channel's valence edge is 1.70 eV below one group's measured value, and the barrier for holes is 0.53 eV below what follows from that group's gap of the insulator. This design may miss by another amount.", "this_stack": {"electron_barrier_ev": null, "hole_barrier_ev": null, "r2scan_gap_at_one_k_point_ev": 0.032}, "mean_of_all_stacks": {"electron_barrier_ev": null, "hole_barrier_ev": null, "percent_with_a_gap": 30.0}, "partly_crystallised": false, "strongest_bragg_peak_of_the_cations": 0.188, "mean_atom_of_the_channel_faces": {"bonds_to_insulator_anions": 1.938, "bonds_to_insulator_cations": 0.438, "bonds_along_the_face": 0.0, "share_with_under_four_bonds": 0.0}, "largest_force_left_ev_angstrom": 0.056, "quench_ps": 13.8, "structure_from_learned_potential": {"lattice_angstrom": [[10.88, 0.0, 0.0], [0.0, 10.88, 0.0], [0.0, 0.0, 32.661]], "sites_fractional": [["Si", 0.0305, 0.0236, 0.4268], ["Si", 0.2278, 0.2347, 0.419], ["Si", 0.0149, 0.5025, 0.4156], ["Si", 0.2052, 0.7241, 0.4167], ["Si", 0.5318, 0.0199, 0.4278], ["Si", 0.7342, 0.2364, 0.4262], ["Si", 0.514, 0.5392, 0.4141], ["Si", 0.7273, 0.7418, 0.4182], ["Si", 0.1302, 0.3725, 0.3727], ["Si", 0.3775, 0.1174, 0.3832], ["Si", 0.1221, 0.8851, 0.3767], ["Si", 0.3615, 0.6291, 0.3731], ["Si", 0.6307, 0.3826, 0.3794], ["Si", 0.8712, 0.118, 0.3828], ["Si", 0.6257, 0.8842, 0.3757], ["Si", 0.8637, 0.617, 0.3778], ["Si", 0.994, 0.2441, 0.336], ["Si", 0.2554, 0.0004, 0.3351], ["Si", 0.9944, 0.7506, 0.3363], ["Si", 0.2494, 0.4989, 0.3312], ["Si", 0.4993, 0.2511, 0.3384], ["Si", 0.753, 0.0034, 0.3344], ["Si", 0.4967, 0.7557, 0.3344], ["Si", 0.7492, 0.4961, 0.333], ["Si", 0.125, 0.125, 0.2915], ["Si", 0.375, 0.375, 0.2915], ["Si", 0.125, 0.625, 0.2915], ["Si", 0.375, 0.875, 0.2915], ["Si", 0.625, 0.125, 0.2915], ["Si", 0.875, 0.375, 0.2915], ["Si", 0.625, 0.625, 0.2915], ["Si", 0.875, 0.875, 0.2915], ["Si", 0.0, 0.0, 0.2498], ["Si", 0.25, 0.25, 0.2498], ["Si", 0.0, 0.5, 0.2498], ["Si", 0.25, 0.75, 0.2498], ["Si", 0.5, 0.0, 0.2498], ["Si", 0.75, 0.25, 0.2498], ["Si", 0.5, 0.5, 0.2498], ["Si", 0.75, 0.75, 0.2498], ["Si", 0.125, 0.375, 0.2082], ["Si", 0.375, 0.125, 0.2082], ["Si", 0.125, 0.875, 0.2082], ["Si", 0.375, 0.625, 0.2082], ["Si", 0.625, 0.375, 0.2082], ["Si", 0.875, 0.125, 0.2082], ["Si", 0.625, 0.875, 0.2082], ["Si", 0.875, 0.625, 0.2082], ["Si", 0.0, 0.25, 0.1666], ["Si", 0.25, 0.0, 0.1666], ["Si", 0.0, 0.75, 0.1666], ["Si", 0.25, 0.5, 0.1666], ["Si", 0.5, 0.25, 0.1666], ["Si", 0.75, 0.0, 0.1666], ["Si", 0.5, 0.75, 0.1666], ["Si", 0.75, 0.5, 0.1666], ["Si", 0.125, 0.125, 0.1249], ["Si", 0.375, 0.375, 0.1249], ["Si", 0.125, 0.625, 0.1249], ["Si", 0.375, 0.875, 0.1249], ["Si", 0.625, 0.125, 0.1249], ["Si", 0.875, 0.375, 0.1249], ["Si", 0.625, 0.625, 0.1249], ["Si", 0.875, 0.875, 0.1249], ["Si", 0.9916, 0.0018, 0.0822], ["Si", 0.2584, 0.2436, 0.0857], ["Si", 0.0031, 0.4969, 0.0829], ["Si", 0.2525, 0.7473, 0.0842], ["Si", 0.5076, 0.9917, 0.0867], ["Si", 0.7455, 0.2541, 0.0799], ["Si", 0.4965, 0.4979, 0.08], ["Si", 0.7524, 0.7492, 0.0842], ["Si", 0.1463, 0.3765, 0.0453], ["Si", 0.3718, 0.1012, 0.0483], ["Si", 0.1053, 0.8518, 0.0461], ["Si", 0.3743, 0.6331, 0.0383], ["Si", 0.6031, 0.36, 0.035], ["Si", 0.88, 0.1365, 0.0374], ["Si", 0.6357, 0.882, 0.0441], ["Si", 0.8647, 0.6149, 0.043], ["Si", 0.0546, 0.2334, 0.0018], ["Si", 0.2259, 0.9858, 0.0117], ["Si", 0.0124, 0.71, 0.9997], ["Si", 0.2385, 0.5126, 0.9966], ["Si", 0.4821, 0.1805, 0.9934], ["Si", 0.7311, 0.0262, 0.9981], ["Si", 0.536, 0.7397, 0.0009], ["Si", 0.727, 0.5057, 0.9991], ["N", 0.1618, 0.1222, 0.9927], ["Si", 0.8482, 0.2554, 0.673], ["Al", 0.6804, 0.8835, 0.4883], ["N", 0.9619, 0.1407, 0.6773], ["Al", 0.4785, 0.9007, 0.8492], ["Al", 0.4366, 0.4918, 0.5862], ["N", 0.1045, 0.2519, 0.5267], ["Si", 0.7914, 0.6334, 0.5345], ["N", 0.0718, 0.0393, 0.8305], ["Si", 0.1925, 0.8926, 0.4906], ["N", 0.2842, 0.7784, 0.4603], ["N", 0.0378, 0.9342, 0.6317], ["Si", 0.2821, 0.6837, 0.5086], ["N", 0.3928, 0.1755, 0.9484], ["Si", 0.8702, 0.8508, 0.9281], ["Al", 0.6163, 0.2966, 0.7975], ["N", 0.957, 0.7523, 0.6935], ["Si", 0.2597, 0.3319, 0.8562], ["N", 0.7309, 0.0152, 0.5165], ["Si", 0.0614, 0.2452, 0.9098], ["N", 0.9618, 0.0305, 0.7599], ["Si", 0.316, 0.2504, 0.789], ["N", 0.077, 0.6891, 0.6136], ["Si", 0.7991, 0.778, 0.697], ["N", 0.0095, 0.429, 0.4659], ["N", 0.3075, 0.5693, 0.611], ["Si", 0.0403, 0.2897, 0.5727], ["Si", 0.0828, 0.6911, 0.9143], ["N", 0.9676, 0.7803, 0.7844], ["Al", 0.0477, 0.7475, 0.5606], ["N", 0.2114, 0.5458, 0.5061], ["N", 0.6093, 0.3052, 0.9093], ["Al", 0.7624, 0.9974, 0.6421], ["N", 0.608, 0.1008, 0.9741], ["Al", 0.8546, 0.2449, 0.8421], ["N", 0.3368, 0.3065, 0.7006], ["N", 0.4448, 0.4216, 0.5339], ["Al", 0.3378, 0.532, 0.9242], ["N", 0.7125, 0.1809, 0.8229], ["N", 0.5376, 0.6663, 0.6014], ["N", 0.6357, 0.6265, 0.9844], ["N", 0.6216, 0.1364, 0.448], ["Si", 0.1556, 0.5484, 0.619], ["N", 0.7191, 0.6821, 0.6639], ["N", 0.4424, 0.6739, 0.5114], ["N", 0.993, 0.7732, 0.951], ["N", 0.318, 0.6428, 0.8325], ["Si", 0.254, 0.0968, 0.9491], ["N", 0.2553, 0.3989, 0.8022], ["Al", 0.5997, 0.3265, 0.6482], ["Si", 0.0052, 0.4616, 0.69], ["Al", 0.659, 0.5835, 0.7032], ["N", 0.5073, 0.3441, 0.6044], ["N", 0.5177, 0.9807, 0.8016], ["N", 0.5774, 0.0069, 0.8856], ["N", 0.0152, 0.5554, 0.9103], ["N", 0.8145, 0.4453, 0.9606], ["N", 0.0908, 0.5751, 0.9911], ["N", 0.4707, 0.9086, 0.5597], ["Al", 0.9012, 0.469, 0.603], ["N", 0.8048, 0.61, 0.5878], ["Si", 0.5207, 0.4123, 0.8863], ["Al", 0.061, 0.7541, 0.7386], ["N", 0.97, 0.2627, 0.7969], ["N", 0.0891, 0.6313, 0.4373], ["N", 0.926, 0.1837, 0.8904], ["Si", 0.0852, 0.2903, 0.4766], ["Al", 0.9312, 0.8306, 0.4914], ["Si", 0.98, 0.0042, 0.5862], ["N", 0.3619, 0.3988, 0.8868], ["N", 0.0662, 0.5312, 0.8182], ["N", 0.8361, 0.4071, 0.8635], ["N", 0.0653, 0.1448, 0.5987], ["N", 0.7495, 0.4063, 0.7816], ["Al", 0.7681, 0.2068, 0.5851], ["Al", 0.6353, 0.9127, 0.9291], ["N", 0.768, 0.8863, 0.8213], ["N", 0.3785, 0.0313, 0.7236], ["N", 0.1867, 0.788, 0.5308], ["Al", 0.7949, 0.7504, 0.7832], ["N", 0.7901, 0.9475, 0.6959], ["N", 0.0919, 0.75, 0.8648], ["N", 0.3188, 0.8938, 0.8713], ["N", 0.1915, 0.7949, 0.6936], ["Al", 0.0793, 0.3923, 0.7833], ["Al", 0.9853, 0.4731, 0.9572], ["N", 0.2792, 0.0137, 0.5022], ["N", 0.8003, 0.8201, 0.4558], ["N", 0.5752, 0.4364, 0.691], ["N", 0.255, 0.6926, 0.9175], ["Al", 0.0064, 0.4611, 0.8663], ["N", 0.0725, 0.4319, 0.597], ["Si", 0.7441, 0.4866, 0.8273], ["Al", 0.4033, 0.6783, 0.6409], ["Al", 0.4832, 0.6088, 0.8474], ["Si", 0.8642, 0.3248, 0.7576], ["Si", 0.6951, 0.6989, 0.6139], ["N", 0.6572, 0.2446, 0.5408], ["N", 0.0426, 0.3101, 0.9564], ["Si", 0.0587, 0.1304, 0.7839], ["N", 0.185, 0.6298, 0.7544], ["N", 0.4674, 0.2232, 0.775], ["N", 0.0526, 0.9261, 0.4691], ["Al", 0.939, 0.9316, 0.8077], ["N", 0.3, 0.1899, 0.8377], ["N", 0.5863, 0.6735, 0.4356], ["N", 0.4177, 0.1623, 0.5379], ["Al", 0.7683, 0.9206, 0.5614], ["N", 0.892, 0.406, 0.6599], ["Al", 0.547, 0.1495, 0.9184], ["Si", 0.4252, 0.0071, 0.5229], ["N", 0.3809, 0.5868, 0.6941], ["N", 0.7239, 0.2144, 0.6426], ["Al", 0.5475, 0.5243, 0.4989], ["Si", 0.2467, 0.7479, 0.8644], ["N", 0.6831, 0.8696, 0.6129], ["Si", 0.2809, 0.1632, 0.7105], ["N", 0.7401, 0.7683, 0.907], ["N", 0.5099, 0.8044, 0.9507], ["Al", 0.2317, 0.0471, 0.857], ["N", 0.9466, 0.8854, 0.552], ["Si", 0.0792, 0.0812, 0.6476], ["Si", 0.2195, 0.5644, 0.8009], ["N", 0.4589, 0.4681, 0.455], ["Al", 0.3324, 0.4316, 0.4884], ["Si", 0.0651, 0.568, 0.4867], ["Al", 0.5328, 0.7531, 0.5496], ["Si", 0.4187, 0.4324, 0.6945], ["Si", 0.0581, 0.7907, 0.6536], ["Si", 0.0016, 0.0484, 0.881], ["N", 0.7131, 0.5161, 0.5126], ["N", 0.926, 0.9239, 0.8876], ["N", 0.2137, 0.0643, 0.675], ["N", 0.7982, 0.6414, 0.8303], ["Al", 0.6112, 0.6699, 0.93], ["N", 0.7792, 0.9331, 0.9605], ["N", 0.1517, 0.1051, 0.9071], ["N", 0.2801, 0.9469, 0.9642], ["Al", 0.6623, 0.0273, 0.8307], ["N", 0.9558, 0.6567, 0.5166], ["Si", 0.879, 0.0675, 0.7173], ["N", 0.2519, 0.2959, 0.4684], ["Al", 0.7807, 0.3639, 0.5188], ["N", 0.7965, 0.2584, 0.4749], ["N", 0.4035, 0.8519, 0.6536], ["N", 0.5058, 0.5607, 0.9065], ["N", 0.984, 0.4169, 0.7378], ["N", 0.879, 0.3286, 0.5678], ["Al", 0.4599, 0.7658, 0.4613], ["N", 0.7001, 0.7688, 0.5334], ["N", 0.1331, 0.5352, 0.6753], ["Si", 0.7172, 0.7662, 0.8545], ["Al", 0.9874, 0.6777, 0.8275], ["Al", 0.2596, 0.1772, 0.514], ["N", 0.0899, 0.1687, 0.4398], ["N", 0.5114, 0.9281, 0.4736], ["Si", 0.2332, 0.6286, 0.705], ["Si", 0.4655, 0.0661, 0.7648], ["N", 0.832, 0.0532, 0.5945], ["N", 0.7274, 0.6995, 0.738], ["N", 0.1171, 0.3402, 0.8745], ["Al", 0.7658, 0.3634, 0.9149], ["N", 0.5813, 0.457, 0.8367], ["Si", 0.6963, 0.1504, 0.4965], ["Si", 0.3032, 0.9269, 0.685], ["N", 0.8061, 0.2183, 0.7243], ["Al", 0.3495, 0.8352, 0.9317], ["Al", 0.5104, 0.8885, 0.6125], ["N", 0.1969, 0.1835, 0.7592], ["Si", 0.5059, 0.2842, 0.5542], ["N", 0.5623, 0.753, 0.8501]]}, "structure_after_r2scan": {"lattice_angstrom": [[10.88, 0.0, 0.0], [0.0, 10.88, 0.0], [0.0, 0.0, 32.661]], "sites_fractional": [["Si", 0.0337, 0.0243, 0.425], ["Si", 0.2316, 0.2341, 0.4171], ["Si", 0.0187, 0.5013, 0.4136], ["Si", 0.2097, 0.7239, 0.4151], ["Si", 0.5355, 0.0198, 0.4257], ["Si", 0.737, 0.238, 0.424], ["Si", 0.5179, 0.5395, 0.4128], ["Si", 0.7316, 0.7418, 0.416], ["Si", 0.1336, 0.3712, 0.3714], ["Si", 0.3803, 0.1162, 0.3818], ["Si", 0.1232, 0.8839, 0.375], ["Si", 0.3641, 0.6295, 0.3718], ["Si", 0.6318, 0.3823, 0.3779], ["Si", 0.8739, 0.1195, 0.3811], ["Si", 0.6281, 0.8843, 0.3743], ["Si", 0.8666, 0.6155, 0.3768], ["Si", 0.9959, 0.245, 0.335], ["Si", 0.2556, 0.0008, 0.3344], ["Si", 0.9954, 0.7496, 0.3356], ["Si", 0.2506, 0.4998, 0.3308], ["Si", 0.5006, 0.2509, 0.3374], ["Si", 0.7544, 0.0048, 0.3337], ["Si", 0.4983, 0.7567, 0.3338], ["Si", 0.75, 0.497, 0.3324], ["Si", 0.125, 0.125, 0.2915], ["Si", 0.375, 0.375, 0.2915], ["Si", 0.125, 0.625, 0.2915], ["Si", 0.375, 0.875, 0.2915], ["Si", 0.625, 0.125, 0.2915], ["Si", 0.875, 0.375, 0.2915], ["Si", 0.625, 0.625, 0.2915], ["Si", 0.875, 0.875, 0.2915], ["Si", 0.0, 0.0, 0.2498], ["Si", 0.25, 0.25, 0.2498], ["Si", 0.0, 0.5, 0.2498], ["Si", 0.25, 0.75, 0.2498], ["Si", 0.5, 0.0, 0.2498], ["Si", 0.75, 0.25, 0.2498], ["Si", 0.5, 0.5, 0.2498], ["Si", 0.75, 0.75, 0.2498], ["Si", 0.125, 0.375, 0.2082], ["Si", 0.375, 0.125, 0.2082], ["Si", 0.125, 0.875, 0.2082], ["Si", 0.375, 0.625, 0.2082], ["Si", 0.625, 0.375, 0.2082], ["Si", 0.875, 0.125, 0.2082], ["Si", 0.625, 0.875, 0.2082], ["Si", 0.875, 0.625, 0.2082], ["Si", 0.0, 0.25, 0.1666], ["Si", 0.25, 0.0, 0.1666], ["Si", 0.0, 0.75, 0.1666], ["Si", 0.25, 0.5, 0.1666], ["Si", 0.5, 0.25, 0.1666], ["Si", 0.75, 0.0, 0.1666], ["Si", 0.5, 0.75, 0.1666], ["Si", 0.75, 0.5, 0.1666], ["Si", 0.125, 0.125, 0.1249], ["Si", 0.375, 0.375, 0.1249], ["Si", 0.125, 0.625, 0.1249], ["Si", 0.375, 0.875, 0.1249], ["Si", 0.625, 0.125, 0.1249], ["Si", 0.875, 0.375, 0.1249], ["Si", 0.625, 0.625, 0.1249], ["Si", 0.875, 0.875, 0.1249], ["Si", 0.9914, 0.0026, 0.0817], ["Si", 0.2564, 0.246, 0.0848], ["Si", 0.0027, 0.4987, 0.0823], ["Si", 0.2512, 0.7491, 0.0837], ["Si", 0.5075, 0.9927, 0.0858], ["Si", 0.7459, 0.254, 0.0794], ["Si", 0.497, 0.4984, 0.0795], ["Si", 0.7518, 0.7501, 0.0833], ["Si", 0.1459, 0.3803, 0.0434], ["Si", 0.3715, 0.1034, 0.0471], ["Si", 0.1054, 0.8549, 0.0446], ["Si", 0.3748, 0.6354, 0.0378], ["Si", 0.6049, 0.361, 0.0337], ["Si", 0.8807, 0.1379, 0.0359], ["Si", 0.6368, 0.8846, 0.0422], ["Si", 0.8666, 0.6184, 0.0412], ["Si", 0.0541, 0.2371, 1.0], ["Si", 0.2259, 0.9898, 0.0103], ["Si", 0.0122, 0.7161, 0.9974], ["Si", 0.2389, 0.5185, 0.9954], ["Si", 0.4833, 0.1823, 0.9919], ["Si", 0.733, 0.0277, 0.9957], ["Si", 0.5361, 0.7421, 0.9995], ["Si", 0.7281, 0.5087, 0.9977], ["N", 0.1604, 0.1247, 0.9901], ["Si", 0.8527, 0.2557, 0.671], ["Al", 0.6857, 0.8845, 0.4856], ["N", 0.9654, 0.1401, 0.6745], ["Al", 0.4798, 0.9032, 0.8478], ["Al", 0.4432, 0.4935, 0.585], ["N", 0.1094, 0.2514, 0.5247], ["Si", 0.7956, 0.6339, 0.5322], ["N", 0.0771, 0.0414, 0.828], ["Si", 0.1978, 0.8932, 0.4885], ["N", 0.2894, 0.7789, 0.4583], ["N", 0.0427, 0.9341, 0.6289], ["Si", 0.2882, 0.6846, 0.5068], ["N", 0.394, 0.1768, 0.9459], ["Si", 0.8711, 0.8556, 0.9244], ["Al", 0.6158, 0.3002, 0.7963], ["N", 0.9608, 0.7532, 0.6912], ["Si", 0.2606, 0.3344, 0.8546], ["N", 0.7371, 0.0156, 0.5133], ["Si", 0.0621, 0.2479, 0.9079], ["N", 0.965, 0.0299, 0.758], ["Si", 0.3171, 0.2524, 0.7871], ["N", 0.0805, 0.6895, 0.6113], ["Si", 0.8028, 0.7797, 0.6951], ["N", 0.0156, 0.4295, 0.4637], ["N", 0.3113, 0.5712, 0.6079], ["Si", 0.0447, 0.29, 0.5707], ["Si", 0.0848, 0.6925, 0.9127], ["N", 0.9689, 0.7823, 0.7831], ["Al", 0.0532, 0.749, 0.5587], ["N", 0.2175, 0.5474, 0.503], ["N", 0.6108, 0.3057, 0.9054], ["Al", 0.7659, 0.0003, 0.6398], ["N", 0.6081, 0.1009, 0.9715], ["Al", 0.8546, 0.2453, 0.8402], ["N", 0.3417, 0.3057, 0.6956], ["N", 0.4496, 0.422, 0.5324], ["Al", 0.3416, 0.5341, 0.9237], ["N", 0.7149, 0.1824, 0.8189], ["N", 0.5415, 0.6641, 0.5986], ["N", 0.6363, 0.6293, 0.9829], ["N", 0.6263, 0.1369, 0.445], ["Si", 0.1594, 0.5489, 0.6171], ["N", 0.7221, 0.6827, 0.662], ["N", 0.4489, 0.6748, 0.5087], ["N", 0.9931, 0.778, 0.9478], ["N", 0.3186, 0.6456, 0.8301], ["Si", 0.2546, 0.0995, 0.9476], ["N", 0.2541, 0.4006, 0.7995], ["Al", 0.6025, 0.3244, 0.6473], ["Si", 0.0082, 0.4629, 0.6885], ["Al", 0.6642, 0.5846, 0.7023], ["N", 0.5137, 0.3438, 0.6023], ["N", 0.5185, 0.9833, 0.7997], ["N", 0.5787, 0.0098, 0.8831], ["N", 0.0144, 0.5582, 0.9073], ["N", 0.8134, 0.452, 0.9575], ["N", 0.0921, 0.5827, 0.9869], ["N", 0.4773, 0.9091, 0.5571], ["Al", 0.9054, 0.4696, 0.6012], ["N", 0.8079, 0.6099, 0.5852], ["Si", 0.5217, 0.4147, 0.884], ["Al", 0.0611, 0.7549, 0.7374], ["N", 0.9707, 0.2625, 0.7944], ["N", 0.094, 0.6301, 0.4344], ["N", 0.9293, 0.1842, 0.8874], ["Si", 0.0897, 0.2906, 0.4748], ["Al", 0.9359, 0.8315, 0.4898], ["Si", 0.9832, 0.0037, 0.5842], ["N", 0.3632, 0.4049, 0.8839], ["N", 0.0656, 0.5339, 0.8158], ["N", 0.8366, 0.4083, 0.8608], ["N", 0.0684, 0.144, 0.596], ["N", 0.7499, 0.4089, 0.7787], ["Al", 0.7725, 0.2083, 0.5831], ["Al", 0.6349, 0.918, 0.9279], ["N", 0.7672, 0.8884, 0.8188], ["N", 0.3831, 0.0324, 0.7208], ["N", 0.1921, 0.789, 0.5286], ["Al", 0.7969, 0.7543, 0.7817], ["N", 0.7953, 0.9487, 0.6927], ["N", 0.0948, 0.7506, 0.8628], ["N", 0.3198, 0.8962, 0.8688], ["N", 0.1953, 0.7954, 0.6904], ["Al", 0.0785, 0.394, 0.7825], ["Al", 0.9847, 0.4783, 0.9552], ["N", 0.2858, 0.0146, 0.4987], ["N", 0.8059, 0.8213, 0.4531], ["N", 0.578, 0.4389, 0.6882], ["N", 0.2583, 0.6936, 0.9152], ["Al", 0.0067, 0.4627, 0.8642], ["N", 0.077, 0.4338, 0.5936], ["Si", 0.7446, 0.4888, 0.825], ["Al", 0.4055, 0.6795, 0.639], ["Al", 0.4833, 0.6111, 0.8456], ["Si", 0.865, 0.3246, 0.756], ["Si", 0.6982, 0.6984, 0.6122], ["N", 0.6618, 0.245, 0.5382], ["N", 0.041, 0.3138, 0.9539], ["Si", 0.0612, 0.1301, 0.782], ["N", 0.1862, 0.6325, 0.7522], ["N", 0.4684, 0.2266, 0.7717], ["N", 0.0582, 0.9247, 0.4663], ["Al", 0.9408, 0.9317, 0.8091], ["N", 0.303, 0.1932, 0.8357], ["N", 0.5902, 0.6744, 0.4321], ["N", 0.4237, 0.1632, 0.5345], ["Al", 0.7723, 0.9208, 0.5589], ["N", 0.8976, 0.4058, 0.6573], ["Al", 0.5473, 0.1513, 0.9167], ["Si", 0.431, 0.0071, 0.5202], ["N", 0.3813, 0.5878, 0.691], ["N", 0.7282, 0.214, 0.6401], ["Al", 0.5516, 0.5236, 0.4979], ["Si", 0.2489, 0.7499, 0.863], ["N", 0.6877, 0.8696, 0.6097], ["Si", 0.2844, 0.1642, 0.7083], ["N", 0.7398, 0.7724, 0.9042], ["N", 0.5115, 0.8063, 0.9485], ["Al", 0.2358, 0.0497, 0.8555], ["N", 0.9516, 0.8866, 0.549], ["Si", 0.0833, 0.0811, 0.6454], ["Si", 0.219, 0.5668, 0.7993], ["N", 0.4636, 0.468, 0.4536], ["Al", 0.3372, 0.4307, 0.4871], ["Si", 0.0705, 0.5687, 0.4847], ["Al", 0.539, 0.7526, 0.5475], ["Si", 0.4212, 0.4342, 0.6926], ["Si", 0.0628, 0.7911, 0.6519], ["Si", 0.0068, 0.0504, 0.879], ["N", 0.7185, 0.5169, 0.5093], ["N", 0.9289, 0.9243, 0.882], ["N", 0.2188, 0.0651, 0.672], ["N", 0.7979, 0.6434, 0.8278], ["Al", 0.614, 0.6726, 0.9289], ["N", 0.7828, 0.9414, 0.9562], ["N", 0.1529, 0.1075, 0.9047], ["N", 0.2783, 0.9491, 0.9622], ["Al", 0.6633, 0.0304, 0.8293], ["N", 0.9607, 0.6587, 0.5139], ["Si", 0.8833, 0.0678, 0.7156], ["N", 0.2557, 0.2958, 0.4662], ["Al", 0.7848, 0.3642, 0.5166], ["N", 0.8003, 0.26, 0.4723], ["N", 0.4062, 0.8536, 0.6503], ["N", 0.51, 0.5637, 0.9038], ["N", 0.9858, 0.4171, 0.7359], ["N", 0.8839, 0.329, 0.5651], ["Al", 0.4653, 0.7665, 0.4592], ["N", 0.7051, 0.7695, 0.5302], ["N", 0.1362, 0.5351, 0.6728], ["Si", 0.7154, 0.7689, 0.8521], ["Al", 0.9864, 0.6797, 0.8269], ["Al", 0.2644, 0.1768, 0.512], ["N", 0.0928, 0.1695, 0.4371], ["N", 0.5167, 0.929, 0.4713], ["Si", 0.2345, 0.6304, 0.7032], ["Si", 0.4674, 0.0686, 0.7631], ["N", 0.835, 0.0536, 0.5914], ["N", 0.7329, 0.7023, 0.7359], ["N", 0.1172, 0.3413, 0.8716], ["Al", 0.7647, 0.3678, 0.9128], ["N", 0.5815, 0.4578, 0.8336], ["Si", 0.7008, 0.151, 0.4942], ["Si", 0.3075, 0.928, 0.6827], ["N", 0.8102, 0.219, 0.7216], ["Al", 0.3501, 0.8364, 0.9312], ["Al", 0.5149, 0.8903, 0.6102], ["N", 0.2006, 0.1829, 0.7565], ["Si", 0.5107, 0.2845, 0.5524], ["N", 0.562, 0.7552, 0.8455]]}, "definitions": "The barrier for holes is the channel's valence edge less the insulator's, and that for electrons is the insulator's conduction edge less the channel's. By our own rule, the glass's valence edge passes over one filled level for every 20 anions, which in oxides usually puts it 0.2 to 0.7 eV under the highest, and with nitrogen can put it further. Its conduction edge passes over up to as many empty levels that are spread over fewer than ten atoms.", "notes_on_the_results": {"why_null": "Most of this design's stacks have no gap, so charge can cross their interfaces and pin the line-up. The mean barriers are left null, as are those of each stack with no gap."}, "run_times": ["r²SCAN and HSE06 on the channel's crystal in our DFT code (8 atoms): 26 s on 16 vCPUs (Intel Xeon).", "melt, quench and vibrations of the glass with PET-MAD, 6 runs (130 atoms): 1,259 to 3,785 s each on 4 vCPUs (AMD EPYC, Intel Xeon).", "r²SCAN relaxation of the glass in our DFT code, 5 runs (130 atoms): 117 to 394 s each on 16 vCPUs (AMD EPYC, Intel Xeon).", "levels of the glass in our DFT code, once with HSE06 and twice with dielectric-dependent PBE0, 5 runs (130 atoms): 137 to 277 s each on 16 vCPUs (AMD EPYC, Intel Xeon).", "r²SCAN relaxation of the glass in our DFT code, with no result: 255 s on 16 vCPUs (Intel Xeon).", "melt and quench of the insulator on the channel with PET-MAD, 10 runs (259 atoms): 1,031 to 1,644 s each on 16 vCPUs (AMD EPYC, Intel Xeon).", "r²SCAN relaxation of the stack in our DFT code, 10 runs (259 atoms): 80 to 393 s each on 16 vCPUs (AMD EPYC)."]}